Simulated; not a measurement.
{"formula": "MnRh4Sn2", "space_group": "R-3m", "property": "electric field gradients and quadrupole couplings", "method": {"name": "r²SCAN", "program": "dft", "known_error": "In our tests on 74 crystals, none a known magnet or with a U, 83 quadrupole couplings lay typically 10% from the measured ones, but small ones can be far off, and in four salts with nearly degenerate d orbitals Fe's Mössbauer splittings were mostly 1.6 to 3 times too large."}, "notes": ["The gradients are for atoms at rest. Vzz is the tensor's principal value of largest size. A coupling is the size of eQVzz/h, for the isotope's tabulated quadrupole moment Q (Stone, IAEA, INDC(NDS)-0833, 2021). A site's number counts its element's sites in the structure's order.", "Spin–orbit coupling is left out, which can move the gradients at and beside Sn. In our tests it moved some heavy elements' by next to nothing, and Bi's in Bi₂Se₃ by over half.", "The gradients are those of the magnetic state, whose order, uneven filling of the orbitals or slight distortion can give a site a gradient or an asymmetry that the structure's symmetry forbids. Where it makes a site's atoms differ, the largest is given. An NQR line leaves out the hyperfine field of that order, which would split it.", "The remaining notes are on the crystal's structure and ground state.", "r²SCAN can give a metal moments that are too large, or that the real one lacks, and can choose the wrong order."], "caution": "Some of these results are doubtful; see the notes after them.", "structure": {"cell": {"a": 4.343, "c": 21.352}, "sites": [["Mn", "3a", 0, 0, 0], ["Rh", "6c", 0, 0, 0.1239], ["Rh", "6c", 0, 0, 0.3738], ["Sn", "6c", 0, 0, 0.2466]], "relaxed_in": "r²SCAN", "starting_structure": "a calculated one from the Alexandria database"}, "values": {"sites": {"Mn": {"Vzz_1e21_V_per_m2": 0.08, "asymmetry": 0.0, "Vzz_axis": "along c (towards a neighbouring Rh)", "isotope": "55Mn", "quadrupole_coupling_size_MHz": 0.648, "highest_NQR_line_MHz": 0.195}, "Rh1": {"Vzz_1e21_V_per_m2": -0.7, "asymmetry": 0.0}, "Rh2": {"Vzz_1e21_V_per_m2": 0.47, "asymmetry": 0.0}, "Sn": {"Vzz_1e21_V_per_m2": 1.01, "asymmetry": 0.0}}}, "ground_state": {"method": "r²SCAN", "program": "dft", "energy_above_hull_meV_per_atom": 71, "magnetic_order": "antiferromagnetic"}, "notes_on_the_results": {"notes": ["At Mn, a coarser mesh of k-points changes the gradient by 33%.", "By Löwdin's projections, Mn's d orbitals hold 5.49 electrons, and dxy + dx²−y² − (dxz + dyz)/2 − dz² is 0.00, with z along the axis of Vzz. These counts move charge from anions to cations, so they compare only between sites with like neighbours, and to about 0.03 electron. A positive imbalance makes Vzz more positive, but uneven p orbitals, which aren't counted, often outweigh it.", "At Rh1, Rh2 and Sn, a coarser mesh of k-points may change the gradient by up to a quarter, or by 0.04 × 10²¹ V/m² where it is small."]}, "run_times": {"this_property": ["r²SCAN single point with electric field gradients, 2 runs (14 atoms, spin-polarised): 24 s (432 k-points) and 43 s (968 k-points) on 16 vCPUs (AMD EPYC).", "r²SCAN single point (14 atoms, 432 k-points, spin-polarised): 25 s on 16 vCPUs (AMD EPYC).", "Together these used 25 vCPU-minutes."]}}